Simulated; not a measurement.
{"formula": "Sm2Co15Ga2", "space_group": "R-3m", "property": "plasma frequency and Fermi velocity", "method": {"name": "r²SCAN", "program": "Our DFT code and BoltzTraP2 26.3.1", "known_error": "In our tests on 28 metals, its plasma frequencies missed the measured ones by 13% in the median and were mostly too high, most of all in the magnets Fe and FeSn, at 1.7 and 2.6 times the measured."}, "notes": ["BoltzTraP2 interpolated the bands from 672 irreducible k-points. The sums over the Fermi surface are at 300 K, without spin–orbit coupling. The plasma frequency is Drude's, unscreened. All electrons are taken to have one mean free path λ, which isn't calculated. Correlations that make electrons heavier are left out.", "These are the figures of the magnetic order that is given, and can change much with that order.", "The remaining notes are on the crystal's structure and ground state.", "Sm is calculated as trivalent, with its 4f electrons held in the core, so their moment and levels are left out. Its PAW file is pslibrary's, regenerated with an added f projector that was set by agreement with VASP.", "r²SCAN puts the magnetic metals Cr, Fe and Co too low in energy beside many of their compounds, so one that has been made can seem unstable, most of all where that element is among its competing phases.", "r²SCAN can give a metal moments that are too large, or that the real one lacks, and can choose the wrong order."], "structure": {"cell": {"a": 8.376, "c": 12.246}, "sites": [["Sm", "6c", 0, 0, 0.3516], ["Co", "9d", 0.5, 0, 0.5], ["Co", "18f", 0.2847, 0, 0], ["Co", "18h", 0.1655, 0.8345, 0.4834], ["Ga", "6c", 0, 0, 0.1051]], "relaxed_in": "r²SCAN", "starting_structure": "a calculated one from the Materials Project"}, "values": {"plasma_frequency_eV": 3.17, "rms_fermi_velocity_1e5_m_per_s": 2.75, "resistivity_times_mean_free_path_1e-16_ohm_m2": 17.9, "lowest_plasma_frequency_eV": 2.96, "highest_plasma_frequency_eV": 3.55, "resistivity_times_mean_free_path_along_best_axis_1e-16_ohm_m2": 16.3, "resistivity_times_mean_free_path_along_worst_axis_1e-16_ohm_m2": 18.8, "spin_polarisation_of_current_percent": 60}, "ground_state": {"method": "r²SCAN", "program": "our DFT code", "energy_above_hull_meV_per_atom": 83, "magnetic_order_without_4f_moments": "ferromagnetic"}, "notes_on_the_results": {"notes": ["The plasma frequency is 2.96 eV in the ab plane and 3.55 along c, with a root mean square of 3.17.", "The resistivity times λ is 18.8 × 10⁻¹⁶ Ω m² in the ab plane and 16.3 along c, with a harmonic mean of 17.9.", "The mean plasma frequency is 2.83 eV for the majority spin and 1.41 eV for the minority spin, which add in squares. In these sums the two spins have 0.16 and 0.50 states per eV and atom, with root-mean-square velocities of 5.01 and 1.41 × 10⁵ m/s. With one relaxation time, the current's spin polarisation is 60%, in favour of the majority spin."]}, "run_times": {"this_property": ["Our DFT code, r²SCAN single point with band energies, 13 runs (19 atoms, 400 k-points, spin-polarised): from 34 s (bands at 50 k-points) to 93 s (bands at 160 k-points) on 16 vCPUs (AMD EPYC), summing to 14 min.", "BoltzTraP2, band interpolation and Boltzmann transport, 4 runs (19 atoms): from 8 s (21 bands, 50 irreducible k-points) to 13 s (22 bands, 672 irreducible k-points) on 4 vCPUs (AMD EPYC), summing to 42 s.", "Together these used 3.8 vCPU-hours."]}}